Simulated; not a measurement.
{"formula": "CaIrSi2", "space_group": "Cmcm", "property": "optical response and colour of a metal", "method": {"name": "r²SCAN", "program": "dft", "known_error": "In our tests on 21 metals, its reflectance near 633 nm missed the measured one by 4 percentage points in the median, but by 19 to 28 in copper, TiN and AuAl₂, and in an earlier test by 38 in VN."}, "notes": ["The spectrum is that of independent particles, without local fields or spin–orbit coupling. The free electrons' damping isn't calculated, but taken as 0.1 eV. The transitions between bands are smeared by 0.1 eV, and their lifetimes, which would smooth peaks and dips, are left out.", "A reflectance is a flat surface's at normal incidence, and the colour is that of its mirror reflection in daylight. They and ε are means over polarisations. The film is free-standing and has that mean ε, and the sunlight is AM1.5G. The sphere is far smaller than the wavelength, and a value for a range is a mean over photon energy.", "The lowest plasmon is taken as the first energy at which ε₁ rises through zero with an ε₂ under 2, or under 5 if that zero is sharp. The strongest peak of energy loss can lie far higher. Over 8 eV ε₁ often grazes zero, so the plasmon can be many eV wide, and another zero could have counted. Its energy hasn't been tested against measurement."], "caution": "The crystal's structure or ground state is in some doubt; see the notes after the results.", "structure": {"cell": {"a": 4.313, "b": 17.339, "c": 3.911}, "sites": [["Ca", "4c", 0, 0.1047, 0.25], ["Ir", "4c", 0, 0.3235, 0.25], ["Si", "4c", 0, 0.4604, 0.25], ["Si", "4c", 0, 0.7544, 0.25]], "relaxed_in": "r²SCAN", "starting_structure": "a calculated one from the Open Quantum Materials Database"}, "values": {"unscreened_plasma_energy_of_free_electrons_eV": 5.31, "least_unscreened_plasma_energy_over_polarisations_eV": 3.83, "polarisation_of_plasmon_and_onset": "along c", "lowest_plasmon_eV": 17.44, "interband_onset_eV": null, "reflectance_percent": {"450 nm": 39, "550 nm": 40, "633 nm": 51, "650 nm": 53}, "permittivity_at_633_nm": {"ε1": -3.3, "ε2": 9.9}, "interband_ε2": {"0.5 eV": 39, "0.75 eV": 24, "1 eV": 23, "1.25 eV": 16, "1.5 eV": 14, "2 eV": 9.2, "3 eV": 11, "5 eV": 6.4}, "plasmonic_quality_−ε1/ε2_at_633_nm": 0.34, "colour_CIELAB": {"L*": 71, "a*": 6, "b*": 3, "C*": 7}, "sunlight_absorbed_by_an_opaque_piece_percent": 42, "daylight_through_a_10_nm_film_percent": 42, "width_of_hyperbolic_range_eV": 0.0, "absorption_of_a_small_sphere_in_water_um2_per_um3": {"400 to 700 nm": 22, "700 to 1350 nm": 8.0}, "mean_interband_ε2_from_800_to_2500_nm": 22}, "ground_state": {"method": "r²SCAN", "program": "dft", "energy_above_hull_meV_per_atom": 19, "magnetic_order": "none"}, "notes_on_the_results": {"notes": ["The free electrons' plasma energy is 5.31 eV (5.3 along a, 3.8 along b and 6.4 along c). The plasmon is given for light polarised along c, where the crystal conducts best. That polarisation's ε₁ first rises through zero at 2.28 eV, but with an ε₂ of 8.4 that is too damped to count as a plasmon. The lowest zero that is sharp, or has little loss, is the plasmon at 17.44 eV.", "For light polarised along c, the ε₂ of the transitions between bands is already over 1 at 0.3 eV, the lowest energy that is looked at, so no onset is given. A clear window, in which it stays under 1 just above the plasmon, is looked for only where the plasmon lies under 5 eV.", "At 633 nm, depending on the polarisation, it reflects 48% along a, 52% along b and 52% along c, a contrast of 4 points.", "The absorption of a small sphere of it in water has no strong, clear peak between 0.5 and 5 eV, but rises to 66 μm² per μm³ by 5 eV. The sphere's plasmon needs ε₁ near −3.5 and a small ε₂.", "From 4.03 eV to 8 eV, the highest that is looked at, ε₁ is negative for one polarisation and positive for another, and that is the widest of several such stretches. But to count as hyperbolic it has to be larger in size than ε₂ in both, and no such range is 0.05 eV wide. Within that stretch it comes nearest at 6.16 eV, where ε is 2.9 + 6.3i along a, −2.4 + 5.8i along b and 0.77 + 5.3i along c.", "The remaining notes are on the crystal's structure and ground state.", "Learned potentials relaxed some other structures of this formula and put them higher, and DFT didn't calculate them, so one may still be lower."]}, "run_times": {"this_property": ["r²SCAN single point with independent-particle optics (8 atoms, 432 k-points, 216-point k-mesh for the optics, 102 bands, k·p interpolation between the k-points): 74 s on 4 vCPUs (AMD EPYC)."]}}